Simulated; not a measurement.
{"formula": "Ti2VAuC", "space_group": "P4/mmm", "property": "magnetic moments under pressure", "method": {"name": "r²SCAN, from cells of slightly less and more volume with the shape and atoms relaxed, at 0 K", "program": "dft", "known_error": "In our tests of r²SCAN on three strongly magnetic metals, the net moment's fall with pressure was within 12% of the measured one in two of them, but three times too small in YFe₂, and in 29 crystals whose d ln m/d ln V was 1 or more, another meta-GGA found no magnetic order in half, and typically differed by a factor of two in the rest."}, "notes": ["The values leave out spin–orbit coupling.", "The remaining notes are on the crystal's structure and ground state.", "r²SCAN can give a metal moments that are too large, or that the real one lacks, and can choose the wrong order."], "structure": {"cell": {"a": 4.186, "c": 3.986}, "sites": [["Ti", "2e", 0, 0.5, 0.5], ["V", "1a", 0, 0, 0], ["Au", "1c", 0.5, 0.5, 0], ["C", "1b", 0, 0, 0.5]], "relaxed_in": "r²SCAN", "starting_structure": "a calculated one from the Alexandria database"}, "values": {"log_moment_slope_with_log_volume": 1.9, "hydrostatic_bulk_modulus_GPa": 184}, "ground_state": {"method": "r²SCAN", "program": "dft", "energy_above_hull_meV_per_atom": 0, "magnetic_order": "antiferromagnetic"}, "notes_on_the_results": {"notes": ["With 2% less and more volume (steps of 0.02 in ln V), and the shape and atoms relaxed, in the same magnetic order, the pressure changes by +3.85 and −3.52 GPa, which is a bulk modulus of 184 GPa. Each 1% of volume changes a by 0.33% and c by 0.34%.", "The integral of the spin density's size, which is 0.39 μB per atom, changes by −3.77% when squeezed and by +3.85% when stretched, so d ln m/d ln V is 1.90."]}, "run_times": {"this_property": ["r²SCAN relaxation in a fixed cell, 6 runs (10 atoms, 700 k-points, spin-polarised, 1 step): 12 to 31 s each on 16 vCPUs, summing to 2.2 min."]}}